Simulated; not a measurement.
{"formula": "Pb3ZrTi2O9", "space_group": "Cm", "property": "band gap under pressure", "method": {"name": "r²SCAN, from cells of slightly less and more volume with the shape and atoms relaxed, at 0 K", "program": "dft", "known_error": "In our tests of r²SCAN on nine mostly stiff crystals without moments, the gap's dE/d ln V was on average 1.0 eV from the measured one and its dE/dP 7 meV per GPa, though a soft crystal's error per GPa can be many times that."}, "notes": ["The slopes leave out spin–orbit coupling, which can change them.", "The remaining notes are on the crystal's structure and ground state.", "The gap in r²SCAN is typically 20 to 30% too narrow, by our tests."], "values": {"gap_slope_with_pressure_meV_per_GPa": null, "gap_slope_with_log_volume_eV": null, "least_direct_gap_slope_with_log_volume_eV": null, "hydrostatic_bulk_modulus_GPa": null}, "structure": {"cell": {"a": 10.276, "b": 5.604, "c": 7.035, "beta": 94.12}, "sites": [["Pb", "2a", 0, 0, 0], ["Pb", "2a", 0.3231, 0, 0.6337], ["Pb", "2a", 0.6577, 0, 0.3081], ["Zr", "2a", 0.6818, 0, 0.8039], ["Ti", "2a", 0.0066, 0, 0.4733], ["Ti", "2a", 0.3522, 0, 0.1323], ["O", "2a", 0.2168, 0, 0.275], ["O", "2a", 0.5385, 0, 0.9697], ["O", "2a", 0.8699, 0, 0.6121], ["O", "4b", 0.1232, 0.2377, 0.6052], ["O", "4b", 0.2997, 0.2449, 0.9496], ["O", "4b", 0.4615, 0.2527, 0.2828]], "relaxed_in": "r²SCAN", "starting_structure": "a calculated one from the Alexandria database"}, "ground_state": {"method": "r²SCAN", "program": "dft", "energy_above_hull_meV_per_atom": 20, "band_gap_eV": 2.49, "band_gap_with_spin_orbit_eV": 2.46, "magnetic_order": "none"}, "notes_on_the_results": {"notes": ["Under pressure the structure rearranges, with atoms moving by up to 0.12 Å, so the numbers that follow may be far off, and don't count as results. With 2% less and more volume (steps of 0.02 in ln V), and the shape and atoms relaxed, the pressure changes by +1.50 and −1.09 GPa, which is a bulk modulus of 64.8 GPa. Each 1% of volume changes a by 0.80%, b by −0.10% and c by 0.40%, and the angles too. The r²SCAN gap changes by +42 meV when squeezed and by −7 meV when stretched. Those make no single slope, as the bottom of the conduction bands moves to another k-point when stretched. The squeezed side alone gives a dE/d ln V of −2.12 eV and the stretched side −0.33, and neither counts as a result. The least direct gap changes by −115 meV when squeezed and by +108 meV when stretched, so its dE/d ln V is 5.58 eV and its dE/dP is −86.1 meV per GPa."]}, "run_times": {"this_property": ["r²SCAN relaxation in a fixed cell, 9 runs (15 atoms, 240 k-points): from 33 s (5 steps) to 57 s (7 steps) on 16 vCPUs (AMD EPYC), summing to 7.0 min.", "r²SCAN single point with band energies, 3 runs (15 atoms, 48 k-points): from 24 s to 30 s (both of those: bands at 59 k-points) on 4 vCPUs (AMD EPYC), summing to 83 s.", "Together these used 2.0 vCPU-hours."]}}